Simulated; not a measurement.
{"fragment": "H", "formula": "H", "covered_by": "Cl*, 10 in the cell, or 8.0 a nm²", "face": "tetragonal WSi₂(112)", "about": "Part of a network of reactions for the thermal atomic layer deposition of WSi2 on itself. The slab was cut from the crystal at rev-vdW-DF2's lattice (a = 3.226, c = 7.858 Å), and is 8.4 Å thick, with its lowest 57% of atoms held and Si outermost. In rev-vdW-DF2 it had the lowest surface energy of 19 endings of 9 low-index faces that aren't polar, each in its smallest cell, at chemical potentials midway between those of the film's equilibria with its two neighbouring solids. In rev-vdW-DF2's tests of this slab with Cl, CO and an adatom, a finer k-mesh than the energies' moved an energy of adsorption by up to 0.005 eV (0.3%), a wider cell (where the site was the same) by 0.04 eV (2.4%), and more held layers by 0.09 eV (5.5%), where the percentages are of those energies' mean size. Its outer atoms shift off their symmetric places, in patterns that lie within 0.02 eV a cell of one another. The film is taken to be this form of the crystal, though it may grow in another, or be amorphous.", "method": "Plane-wave PAW DFT in our DFT code. rev-vdW-DF2 made the structures and vibrations, from starts that learned potentials proposed, and r²SCAN+rVV10, optB88-vdW and RPBE are single points on those structures. optB88-vdW is close kin to rev-vdW-DF2, so their agreement shows little. RPBE has no dispersion, so it binds large fragments too weakly, to the slab and to each other. A star marks what is adsorbed. Energies are electronic, with no zero-point energy unless they say so. PET-MAD ran with D3 dispersion. The slab is W24Si60, with its lowest 48 atoms held, in a cell of 1.24 nm² by 25 Å, with a dipole correction. Its k-mesh is 2×2 shifted for structures and 3×3 for energies, which are extrapolated from a Gaussian smearing of 0.2 eV. Each energy had a search for lower electronic states. rev-vdW-DF2's also tested for a magnet, and the other methods have spin only where it found one. In a bond or a structure the slab's atoms are marked (s) and the layer's (l), and z is from the slab's highest atom under the layer alone. Atoms count as bonded within 1.22 times the sum of their covalent radii plus 0.1 Å, and hollows of different stacking aren't told apart. Wavenumbers are with the slab held still, so by the reduced mass the stretch of a bond to one of its atoms is too low, by up to about half where that atom is much the lighter. The layer is held still too, so the stretch of a heavy atom's bond to one of its light atoms can be several times too low. The layer's copies are spectators, and whatever the equation names is added to them. Every structure has that same count, which stay whole on the slab but are arranged anew, and its energy is taken against the layer alone, as its own search arranged it, which needn't be the lowest way. What is added can squeeze the spectators into the rest of a small cell, which can cost more than on a wide face at this coverage. Only a metal atom that is added, bare or in a complex, may bond to spectators, and not if one of its ligands is their like. Any other bond to one counts as another species, and so as another step. Whether such a layer would form, or last at a process's temperature, isn't tested here.", "the_layer_alone_in_rev-vdW-DF2": {"copies_by_their_bonds": {"Cl to 1 Si": 9, "Cl to 1 Si and 1 W": 1}, "it_rebuilds_the_face": "It moves atoms of the slab by up to about 1.8 Å."}, "known_errors": ["Against 9 binding energies of H, O and small molecules on Ru, Rh and Ir, derived from measurements, the mean absolute error was 0.33 eV (29% of the mean size) in rev-vdW-DF2, 0.49 (43%) in r²SCAN+rVV10, 0.33 (29%) in optB88-vdW and 0.29 (25%) in RPBE. In rev-vdW-DF2, all of them were too strong. RPBE's error is mostly that of NH₃ and two alkanes, which it binds too weakly or not at all. In rev-vdW-DF2, 7 differences between them of over 0.2 eV (0.61 on average) were 25% off, and 100% had the right sign. So rev-vdW-DF2 missed our pass mark (0.2 eV and 25%, with differences under 50% off and 85% right in sign). Trends between faces are barely tested. No measured case had a halogen, a precursor or a large ligand, or was on Mo or a compound.", "That check is of clean faces. Among spectators only two values were checked, water's binding among O on Ru and CO's barrier to burning among O on Rh (with 0.44 of a layer, against the measured 0.5), and the mean absolute error was 0.18 eV (20% of the mean size) in rev-vdW-DF2, 0.33 (37%) in r²SCAN+rVV10, 0.18 (21%) in optB88-vdW and 0.27 (30%) in RPBE. These are too few for a pass.", "A lower arrangement may exist. A fragment that is no step's reactant has seldom had such a start.", "Of 161 random states and tops on covered faces, a search twice as long from another seed found one lower by over 0.1 eV for 29 (18%), by 1.12 eV at most, and only a higher one for 25. It found one for 1 of the 2 that had none.", "In 14 random cases with no spin in the narrower cells, VASP's r²SCAN+rVV10 gave the saddles' heights over their two ends within 0.008 eV of this program's on average (1.0% of their mean size), and 0.04 eV at worst."], "search": "The learned potential PET-MAD relaxed 124 starts, and then 64 changes to the lowest. Some were set aside, as a spectator rose out of contact with the slab (7 starts); it bonded to a spectator (4 starts). Another learned potential relaxed the lowest again. DFT relaxed 5 of the proposed structures.", "reaction": "0.5 H2(g) → H*", "its_energy_eV": {"covered": {"r²SCAN+rVV10": 0.0, "optB88-vdW": 0.14, "RPBE": 0.29, "signs": "too near zero to tell"}, "clean": {"rev-vdW-DF2": -0.57, "r²SCAN+rVV10": -0.68, "optB88-vdW": -0.58, "RPBE": -0.52}}, "rise_from_the_clean_face_eV": {"r²SCAN+rVV10": 0.68, "optB88-vdW": 0.72, "RPBE": 0.82, "signs": "agree"}, "in_rev-vdW-DF2": {"bonded": "H to 1 Si", "bonded_on_the_clean_face": "H to 1 Si", "bonds_to_the_slab_Å": {"H1–Si(s)": [1.58]}, "bader_charge_e": -0.63, "work_function_eV": {"the_layer_alone": 5.79, "with_it": 5.79}, "wavenumbers_cm-1": "595 680 1645", "to_the_nearest_spectators_Å": ["H1–Cl(l) 3.10", "H1–Cl(l) 3.19", "H1–Cl(l) 3.85"], "structure_Å": "H1 0.00 0.00 -1.11; Si(s) -1.06 -1.06 -1.62; Cl(l) -1.80 1.29 1.06; Cl(l) 1.66 -1.65 1.05; Cl(l) 1.62 2.53 1.30"}, "notes_on_the_results": {"doubts": ["H*, with the layer, moves an atom of the slab by about 1.74 Å, so it doesn't simply lie on the face as that was cut."]}, "run_times": ["a search for a fragment's layers with the learned potential PET-MAD (102 atoms): 2,910 s on 16 vCPUs (AMD EPYC).", "anneals by molecular dynamics, and relaxations with a learned potential, and not DFT (94 atoms): 142 s on one shared H100.", "relaxations with a learned potential, and not DFT, 2 runs (94 to 95 atoms): 2 s each on one shared H100.", "rev-vdW-DF2 relaxation of a slab in our DFT code, 10 runs (94 to 95 atoms): 59 to 220 s each on 16 vCPUs (AMD EPYC).", "rev-vdW-DF2 single point on a slab in our DFT code, with a search for lower electronic states, 5 runs (94 to 95 atoms): 21 to 871 s each on 16 vCPUs (AMD EPYC, Intel Xeon).", "a search for a fragment's poses with the learned potential PET-MAD (85 atoms): 98 s on 16 vCPUs (AMD EPYC).", "a search for a fragment's poses among spectators with the learned potential PET-MAD (95 atoms): 635 s on 16 vCPUs (Intel Xeon).", "r²SCAN+rVV10 single point on a slab in our DFT code, with a search for lower electronic states, 3 runs (94 to 95 atoms): 114 to 152 s each on 16 vCPUs (AMD EPYC).", "optB88-vdW single point on a slab in our DFT code, with a search for lower electronic states, 3 runs (94 to 95 atoms): 45 to 112 s each on 16 vCPUs (AMD EPYC, Intel Xeon).", "RPBE single point on a slab in our DFT code, with a search for lower electronic states, 3 runs (94 to 95 atoms): 32 to 53 s each on 16 vCPUs (AMD EPYC).", "rev-vdW-DF2 force constants of an adsorbate by finite differences in our DFT code (95 atoms): 77 s on 16 vCPUs (AMD EPYC)."]}